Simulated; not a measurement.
{"material": "amorphous Si₀.₈Ga₀.₂O₁.₉ on 4H-SiC", "family": "amorphous insulators on GaN and silicon carbide", "design": {"channel": "4H-SiC", "host": "Si", "guest": "Ga", "share": 0.2, "nitrogen": 0}, "what": "one cell of amorphous Si₀.₈Ga₀.₂O₁.₉", "formula": "Ga8O76Si32", "method": "Quenched from the melt with the learned potential PET-MAD, which also gave the vibrations, and relaxed with its cell in r²SCAN (our DFT code). The gap with vibrations is from one snapshot, so its difference from the gap at rest is noisy. A gap is at Γ. It passes over one filled level for every 20 anions, and up to as many empty ones that are spread over fewer than ten atoms. The optical permittivity is from r²SCAN in VASP.", "check_against_measurements": {"summary": "Barriers for holes were compared with 18 photoemission values from three groups, mostly of simple oxides on GaN. A change of insulator within one group's values was 0.63 eV off, against 1.03 eV for predicting no change, but among the metal oxides alone it was hardly better than predicting no change. Barriers for electrons failed the same check (1.6 eV off, no better than no change), and oxynitrides, the interface's own dipole and the other properties are unchecked.", "properties": {"barrier for holes": {"bar": "missed, with an error in a change of 0.63 eV, where 0.5 was allowed and predicting no change gives 1.03", "least_change_taken_as_resolved": "0.65 eV"}}, "failed": {"barrier for electrons": "an error in a change of 1.63 eV, against a bar of 0.50 and 1.60 for predicting no change"}}, "known_limit": "Against 12 measured cases on GaN and SiC, ten of this method's conduction edges were within about 0.8 eV, as often high as low. MgO's was about 3 eV too low, and that of an oxide of Al and Ti 1.5 eV too high. So a change in the barrier for electrons between insulators was no better than predicting none.", "caveats": ["By our own rule, a cell is partly crystallised if its cations' strongest Bragg peak is over half a perfect crystal's. Glassy ones have 0.15 to 0.4 of it, and some lie between.", "The hybrid's gaps of these glasses can miss those of real films by about 2 eV either way. Silica's is 9.9 eV against a measured 8.9 (Afanas'ev and Stesmans, 2000), and MgO's barriers on GaN are 2.3 eV for holes and 0.1 for electrons, against a measured 1.2 and 2.8 (Supardan and colleagues, 2019)."], "quench_ps": 13.8, "partly_crystallised": false, "density_g_cm3": 2.563, "optical_permittivity_zz": 2.246, "gap_ev": {"r2scan": 5.195, "hse06": 6.424, "dielectric_dependent_pbe0": 9.303, "dielectric_dependent_pbe0_with_vibrations": 9.135}, "cations": {"Ga": {"anions_around": 3.875, "median_bond_angstrom": 1.826}, "Si": {"anions_around": 4.0, "median_bond_angstrom": 1.619}}, "largest_force_left_ev_angstrom": 0.038, "structure_from_learned_potential": {"lattice_angstrom": [[11.996, 0.0, 0.0], [0.0, 11.996, 0.0], [0.0, 0.0, 11.996]], "sites_fractional": [["O", 0.8029, 0.3033, 0.9939], ["O", 0.3768, 0.1297, 0.6555], ["O", 0.7407, 0.1045, 0.1551], ["O", 0.9627, 0.7497, 0.296], ["O", 0.5593, 0.1269, 0.2538], ["O", 0.6206, 0.9581, 0.4061], ["O", 0.095, 0.8284, 0.4591], ["Si", 0.9678, 0.4207, 0.4381], ["O", 0.3952, 0.57, 0.3183], ["O", 0.5161, 0.7595, 0.3862], ["O", 0.4662, 0.5838, 0.9422], ["O", 0.5599, 0.7129, 0.7757], ["O", 0.3877, 0.3823, 0.0044], ["O", 0.6876, 0.013, 0.976], ["Si", 0.1612, 0.4755, 0.8721], ["O", 0.2282, 0.3589, 0.8677], ["Si", 0.5343, 0.6975, 0.908], ["Si", 0.5497, 0.8248, 0.6966], ["O", 0.0349, 0.3348, 0.3581], ["O", 0.0615, 0.0692, 0.836], ["O", 0.2231, 0.972, 0.2706], ["Si", 0.2847, 0.3604, 0.5215], ["Si", 0.3057, 0.9538, 0.372], ["Si", 0.8859, 0.83, 0.0206], ["Si", 0.6164, 0.8259, 0.4404], ["O", 0.5053, 0.4994, 0.1466], ["Si", 0.702, 0.9762, 0.1057], ["O", 0.9262, 0.2209, 0.1992], ["O", 0.6244, 0.9266, 0.7476], ["Ga", 0.0543, 0.9877, 0.9584], ["Si", 0.0765, 0.3728, 0.6724], ["Si", 0.5107, 0.4898, 0.2817], ["O", 0.0001, 0.5468, 0.4019], ["O", 0.2512, 0.9558, 0.9126], ["O", 0.0177, 0.8564, 0.0197], ["O", 0.1326, 0.1707, 0.2516], ["Ga", 0.8587, 0.1874, 0.0722], ["O", 0.231, 0.5781, 0.8136], ["O", 0.8118, 0.8976, 0.1146], ["O", 0.4238, 0.263, 0.821], ["Si", 0.8639, 0.0592, 0.5419], ["O", 0.0647, 0.2452, 0.7025], ["Ga", 0.5226, 0.2961, 0.4696], ["O", 0.2076, 0.423, 0.6265], ["O", 0.8374, 0.3942, 0.433], ["Ga", 0.4055, 0.735, 0.2979], ["O", 0.2294, 0.6847, 0.5702], ["O", 0.0112, 0.9794, 0.2446], ["O", 0.7224, 0.753, 0.3926], ["Si", 0.4586, 0.145, 0.7618], ["Si", 0.0424, 0.2709, 0.2395], ["Si", 0.6683, 0.1992, 0.2288], ["Ga", 0.9834, 0.884, 0.3633], ["O", 0.8247, 0.5825, 0.2927], ["O", 0.1526, 0.0434, 0.075], ["O", 0.1987, 0.6444, 0.3594], ["O", 0.7292, 0.2244, 0.3426], ["Si", 0.7378, 0.6424, 0.065], ["O", 0.2824, 0.0247, 0.4799], ["O", 0.2878, 0.1812, 0.9772], ["Si", 0.0587, 0.1077, 0.7098], ["Si", 0.7685, 0.2805, 0.4586], ["O", 0.6628, 0.3121, 0.1557], ["O", 0.4978, 0.145, 0.4575], ["O", 0.4972, 0.3694, 0.3336], ["O", 0.1713, 0.0665, 0.6505], ["Si", 0.7096, 0.6499, 0.3043], ["Ga", 0.3831, 0.9126, 0.8424], ["O", 0.4434, 0.0506, 0.8544], ["O", 0.4177, 0.8567, 0.7063], ["O", 0.6834, 0.6921, 0.1783], ["O", 0.8574, 0.6992, 0.0353], ["O", 0.5999, 0.8068, 0.5736], ["Si", 0.489, 0.4704, 0.015], ["O", 0.2362, 0.2353, 0.5204], ["Ga", 0.4582, 0.8807, 0.0963], ["O", 0.0032, 0.4092, 0.5685], ["Si", 0.1944, 0.7436, 0.4528], ["O", 0.1243, 0.5113, 0.9958], ["O", 0.2485, 0.4323, 0.4123], ["Si", 0.6779, 0.0446, 0.7075], ["O", 0.7795, 0.0753, 0.7927], ["O", 0.8448, 0.882, 0.8986], ["O", 0.8938, 0.9714, 0.4475], ["O", 0.7563, 0.5081, 0.0733], ["O", 0.226, 0.5028, 0.1975], ["Si", 0.9545, 0.6184, 0.2934], ["O", 0.3803, 0.0095, 0.0848], ["O", 0.6006, 0.4081, 0.9699], ["Si", 0.2816, 0.0496, 0.0078], ["O", 0.3028, 0.8174, 0.4025], ["Si", 0.1232, 0.0409, 0.2146], ["O", 0.5935, 0.9191, 0.1527], ["O", 0.8574, 0.1915, 0.5088], ["O", 0.585, 0.1425, 0.7135], ["O", 0.06, 0.4532, 0.7802], ["O", 0.9021, 0.0724, 0.9812], ["Si", 0.8027, 0.0103, 0.9053], ["Si", 0.531, 0.054, 0.366], ["Si", 0.1092, 0.4865, 0.1285], ["Si", 0.2708, 0.1152, 0.577], ["O", 0.6138, 0.558, 0.3331], ["Ga", 0.2261, 0.5787, 0.6677], ["O", 0.9557, 0.0573, 0.6419], ["O", 0.4124, 0.368, 0.5512], ["O", 0.4277, 0.9755, 0.3261], ["O", 0.0821, 0.356, 0.1416], ["O", 0.0166, 0.5659, 0.1833], ["O", 0.7392, 0.0314, 0.5895], ["Si", 0.3351, 0.2926, 0.9183], ["Si", 0.2617, 0.5314, 0.3227], ["O", 0.3836, 0.7664, 0.1585], ["O", 0.6601, 0.3125, 0.5286], ["Si", 0.7093, 0.383, 0.047], ["O", 0.4658, 0.8139, 0.9451], ["O", 0.653, 0.6849, 0.9692]]}, "structure_after_r2scan": {"lattice_angstrom": [[12.487, 0.199, 0.142], [0.199, 11.49, 0.047], [0.142, 0.047, 12.074]], "sites_fractional": [["O", 0.791, 0.2838, 0.9893], ["O", 0.3717, 0.1151, 0.6649], ["O", 0.7481, 0.096, 0.1703], ["O", 0.9336, 0.7652, 0.3064], ["O", 0.5719, 0.1275, 0.2707], ["O", 0.6107, 0.9481, 0.4159], ["O", 0.0982, 0.8359, 0.4454], ["Si", 0.9577, 0.4291, 0.4444], ["O", 0.3927, 0.5635, 0.3137], ["O", 0.5009, 0.7491, 0.4192], ["O", 0.4731, 0.5776, 0.9421], ["O", 0.5673, 0.7001, 0.7761], ["O", 0.3858, 0.3767, 0.0017], ["O", 0.6947, 0.025, 0.9835], ["Si", 0.1614, 0.4899, 0.871], ["O", 0.2296, 0.3687, 0.8669], ["Si", 0.5416, 0.6906, 0.9074], ["Si", 0.5623, 0.8169, 0.6983], ["O", 0.0172, 0.3379, 0.3588], ["O", 0.0668, 0.0651, 0.8388], ["O", 0.2297, 0.9914, 0.2724], ["Si", 0.2837, 0.3603, 0.519], ["Si", 0.3092, 0.9585, 0.3687], ["Si", 0.8831, 0.8219, 0.0122], ["Si", 0.6097, 0.8099, 0.4482], ["O", 0.4995, 0.487, 0.1439], ["Si", 0.7045, 0.9738, 0.1086], ["O", 0.9227, 0.2258, 0.1972], ["O", 0.6333, 0.92, 0.7491], ["Ga", 0.0461, 0.9886, 0.9642], ["Si", 0.0783, 0.383, 0.6709], ["Si", 0.5079, 0.4814, 0.2766], ["O", 0.9868, 0.5588, 0.4036], ["O", 0.2652, 0.9471, 0.9052], ["O", 0.0093, 0.8471, 0.0125], ["O", 0.126, 0.1829, 0.2385], ["Ga", 0.856, 0.1807, 0.0795], ["O", 0.2293, 0.5939, 0.8105], ["O", 0.8102, 0.888, 0.1097], ["O", 0.4181, 0.2668, 0.8126], ["Si", 0.8683, 0.0692, 0.5538], ["O", 0.0715, 0.2508, 0.7071], ["Ga", 0.5181, 0.2989, 0.4768], ["O", 0.2029, 0.4312, 0.6183], ["O", 0.8305, 0.4111, 0.4491], ["Ga", 0.4193, 0.7337, 0.3055], ["O", 0.2297, 0.6967, 0.5657], ["O", 0.0231, 0.9798, 0.2376], ["O", 0.7068, 0.7396, 0.383], ["Si", 0.459, 0.1421, 0.7589], ["Si", 0.0303, 0.2816, 0.2363], ["Si", 0.6774, 0.1974, 0.2441], ["Ga", 0.9851, 0.8958, 0.3629], ["O", 0.8259, 0.5765, 0.2779], ["O", 0.1547, 0.0351, 0.0694], ["O", 0.1956, 0.6371, 0.3611], ["O", 0.7397, 0.2299, 0.3516], ["Si", 0.7384, 0.6358, 0.0552], ["O", 0.2893, 0.0138, 0.4867], ["O", 0.2832, 0.1783, 0.968], ["Si", 0.062, 0.1076, 0.7133], ["Si", 0.7626, 0.2937, 0.4684], ["O", 0.6671, 0.3094, 0.1637], ["O", 0.4914, 0.143, 0.4681], ["O", 0.4987, 0.3593, 0.3353], ["O", 0.1698, 0.0589, 0.6515], ["Si", 0.7083, 0.6386, 0.2909], ["Ga", 0.3958, 0.9093, 0.8398], ["O", 0.456, 0.049, 0.8575], ["O", 0.4358, 0.8562, 0.7033], ["O", 0.686, 0.6895, 0.168], ["O", 0.8555, 0.6859, 0.0228], ["O", 0.618, 0.79, 0.58], ["Si", 0.487, 0.4581, 0.0141], ["O", 0.2405, 0.2309, 0.5274], ["Ga", 0.4673, 0.8825, 0.0939], ["O", 0.0036, 0.4159, 0.5696], ["Si", 0.1956, 0.7467, 0.4446], ["O", 0.1242, 0.5276, 0.9948], ["O", 0.2516, 0.4187, 0.4009], ["Si", 0.6792, 0.0443, 0.7081], ["O", 0.7697, 0.0839, 0.795], ["O", 0.8406, 0.8804, 0.8942], ["O", 0.9063, 0.9936, 0.4501], ["O", 0.75, 0.4963, 0.0638], ["O", 0.2233, 0.5031, 0.1917], ["Si", 0.9449, 0.6293, 0.2933], ["O", 0.3733, 0.0054, 0.0839], ["O", 0.5951, 0.3876, 0.9728], ["Si", 0.2805, 0.0417, 0.0019], ["O", 0.3003, 0.815, 0.3869], ["Si", 0.1286, 0.0462, 0.2093], ["O", 0.5952, 0.9228, 0.15], ["O", 0.8482, 0.2079, 0.5301], ["O", 0.5798, 0.1402, 0.7035], ["O", 0.0668, 0.469, 0.7778], ["O", 0.9018, 0.0706, 0.9778], ["Si", 0.8012, 0.0159, 0.9049], ["Si", 0.5278, 0.0512, 0.3751], ["Si", 0.1079, 0.5037, 0.128], ["Si", 0.2722, 0.1055, 0.5851], ["O", 0.6106, 0.5502, 0.3165], ["Ga", 0.225, 0.5888, 0.6657], ["O", 0.9579, 0.065, 0.6512], ["O", 0.4043, 0.3749, 0.5516], ["O", 0.4288, 0.9793, 0.3253], ["O", 0.0645, 0.3743, 0.1414], ["O", 0.0241, 0.5939, 0.1873], ["O", 0.7498, 0.0272, 0.5958], ["Si", 0.3322, 0.2936, 0.9125], ["Si", 0.2634, 0.5262, 0.315], ["O", 0.4127, 0.7592, 0.1645], ["O", 0.65, 0.3241, 0.5282], ["Si", 0.7021, 0.3693, 0.0447], ["O", 0.4758, 0.8126, 0.9451], ["O", 0.6568, 0.6811, 0.9626]]}, "run_times": ["r²SCAN and HSE06 on the channel's crystal in our DFT code (8 atoms): 8 s on 16 vCPUs (Intel Xeon).", "melt, quench and vibrations of the glass with PET-MAD, 6 runs (116 atoms): 928 to 2,333 s each on 4 vCPUs (AMD EPYC, Intel Xeon).", "r²SCAN relaxation of the glass in our DFT code, 6 runs (116 atoms): 116 to 770 s each on 16 vCPUs (AMD EPYC, Intel Xeon).", "levels of the glass in our DFT code, once with HSE06 and twice with dielectric-dependent PBE0, 6 runs (116 atoms): 387 to 1,150 s each on 16 vCPUs (AMD EPYC, Intel Xeon).", "melt and quench of the insulator on the channel with PET-MAD, 10 runs (296 atoms): 733 to 2,081 s each on 16 vCPUs (AMD EPYC, Intel Xeon).", "r²SCAN relaxation of the stack in our DFT code, 10 runs (392 atoms): 234 to 680 s each on 16 vCPUs (Intel Xeon)."]}